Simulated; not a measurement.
{"film": "amorphous In–Ga–Zn oxide (In:Ga:Zn = 3:1:2)", "defect": "a proton", "series": "Protons in whole cells of amorphous In–Ga–Zn oxides, from film to film", "method": "Plane-wave PAW DFT in our DFT code, at the one k-point (¼, ¼, ¼) and at the film's own fixed lattice. r²SCAN found the structures, with the middle of a smooth cutoff at 330 eV in the searches and then at 540 eV. HSE06, DD-PBE0 and HISS are single points at those structures, at 510 eV. DD-PBE0 has 1/ε∞ = 0.26 of exact exchange, by the film's calculated ε∞, and HISS is a double range-separated hybrid. An even number of electrons was relaxed without spin, and then tested for a lower magnetic state in r²SCAN, but not in the hybrids. \"HSE06, relaxed\" has each structure converged again in HSE06. The search alone was at the k-point (½, ½, ½). A site is named by the metals about its O in the perfect film. The proton was relaxed from three starts on every O, and from more on the lower ones, with no anneal of the film. The hydride was relaxed in holes throughout the cell, and again about the lowest. A minimum or a hop wasn't kept if its atoms that move over 0.5 Å are 20 or more, and form a chain across the cell, and so join their own images. A glass can relax for good when it's disturbed. So at low or limiting minima the defect was undone and the film relaxed, and any gain of over 0.05 eV was added back there, and at each minimum that is nearer to that film than to the first. That test can miss a gain, so a low site may still owe some of its depth to one. It can also find a gain that a form hadn't taken, which puts that form too high. H⁻ was also searched at a few single sites of the same cell, at (¼, ¼, ¼) and with its hops. The lowest of those forms count too where, after tests for a chain and for a gain, they lie clearly under the others in r²SCAN or in a hybrid's single point. At −1, H was also searched throughout the cell as a hydroxyl beside two electrons that metals trap, mostly by drawing two metals together as the O between them made way. That search was at (¼, ¼, ¼), and passed over any form whose undoing left the glass itself lower. Each such form has its own correction for images. It had no hops, so how fast it arises is unknown. The table's energies are r²SCAN single points at 540 eV on the search's structures. An O's lowest minimum may also be one that the search for hops came upon, and the low sites were searched hardest. The cell's lowest were relaxed again at 540 eV. A linear fit of ours, of the hybrids' energies to interatomic distances, then picked any further minima of charge +1 that a hybrid might put under the lowest, and up to three of those were converged too. One was passed over if it lay in another relaxed film, or if its own or a neighbour's undoing showed a gain in r²SCAN, or by that fit one of over half its depth in a hybrid. No value is the fit's. A formation energy has the Fermi level at the same method's conduction edge, with the atoms at rest, counts O from ½O₂ and H from ½H₂, and has Kumagai and Oba's correction for a charge's images, as the mean over the cell's converged structures at that charge. The level is the Fermi level at which the lowest forms that were found at the two charges tie, wherever they lie in the cell. It's counted from that edge, so one in the gap is negative. Lengths, charges and harmonic wavenumbers are r²SCAN's. In, Ga and Zn count as bonded to O within 2.65, 2.35 and 2.5 Å, and to H within 2.45, 2.2 and 2.25. A bond to O is broken or made if it passes that by 0.15 Å on both sides.", "film's_making": "The film is modelled by 7 cubic, periodic and stoichiometric cells of 168 atoms, with no surface and no hydrogen of their own. A learned potential cooled each from a melt, at 10 K/ps from 1,900 to 700 K, at no pressure. 1 more of this film's cells was dropped for beginning to crystallise. r²SCAN relaxed the cells to zero pressure, though a cube keeps a shear stress of about 1 GPa, and aged them: it put a vacancy (neutral, and +2) or a proton at each O, or a hydride beside each metal atom, relaxed, undid that and relaxed again, and kept any form that was over 0.04 eV lower with no O–O or metal–metal bond. A wider search can still find lower ones. A sputtered or ALD film isn't made so, and its structure may differ.", "known_errors": "In six cells of different compositions, r²SCAN's search for the proton went on with more starts at every O and about 70% more hops, which lowered the lowest site in one, by 0.06 eV. An anneal by a learned potential, of 32 ps at up to 900 K, then led to a deeper site in two, by 0.12 and 0.18 eV (9 and 15% of the long-range barrier), or in all six, by up to 0.5, if changes that span the cell count. None of those cells was of lowered density. Some of a site's depth in a hybrid may be a gain of the film's that r²SCAN lacks. The remaining tests were of defects at single sites in such films. Forms in five compositions were relaxed again in cells eight times as large, in r²SCAN at the lower cutoff and with no new search. Some bare vacancies then gave their electrons to the band, and fell by 0.4 to 1.5 eV (30% of r²SCAN's gap or more), so the small cell can hold forms that a film wouldn't. They were all three neutral ones whose filled level lay within 0.3 eV of the conduction edge, three of 13 from there to 0.7, and seven of nine at +1 within 0.6, but none of 13 deeper forms. With electrons kept at the defect, 39 levels moved by 0.05 eV (root mean square; 4% of that gap), and 81 formation energies by 0.06, but 20 others, in which more than five atoms move over 0.5 Å, by 0.18 (15%). At the same structures, 16 r²SCAN levels differed in VASP by 0.04 eV, and 40 formation energies by 0.07 (root mean squares; 3 and 5% of the gap). From each method's conduction edge, 29 levels lay on average 0.57 eV higher in r²SCAN than in the RPA with G₀W₀'s edge, and 0.40 higher in HSE06 (19 and 14% of G₀W₀'s gap). DD-PBE0's and HISS's differed from the RPA's by 2 and 5% of it (root mean squares), though their gaps are 17% wider. Those tests were made before the hydroxyl was searched at −1. With about twice the starts its energy stayed within 0.05 eV at 17 of 24 sites, fell at six, by up to 0.3 eV (about 25% of r²SCAN's gap), and rose at one, by 0.4. A site then also starts from the whole cell's other minima, which lowered about one in eight, by a median of 0.3 eV and up to 1.2. Others may be missed by as much. In cells eight times as large, 20 forms with two electrons trapped beside one H were relaxed again too. Five of the nine whose filled level lay over r²SCAN's conduction edge or within 0.3 eV of it gave them to the band, but none of 11 deeper ones. With their electrons kept, their levels moved by 0.05 eV (root mean square; 3% of r²SCAN's gap). With the hydroxyl, 13 r²SCAN levels differed in VASP by 0.02 eV (2% of the gap), and 11 lay on average 0.57 eV over the RPA's, HSE06's 0.36 over, DD-PBE0's 0.04 under and HISS's 0.06 over (19, 12, 1 and 2% of G₀W₀'s gap). The correction for images puts its whole charge at the H, which by a model of two point charges lowers its level by about 0.02 eV.", "lab_check": "We found no measured thermodynamic level or formation energy of this defect in an amorphous film, so those and their trends with composition are unchecked. r²SCAN and HSE06 make H a shallow donor in crystalline ZnO, In₂O₃ and β-Ga₂O₃, as H or muonium is observed to be, while DD-PBE0 and HISS put its (+1/−1) level 0.3 eV under β-Ga₂O₃'s conduction edge. In dense amorphous InGaZnO₄ each method makes the lowest H⁺ stabler than the lowest H⁻ up to the conduction edge, in all eight cells, and in HSE06 no neutral atom was stable at any of 58 sites, as measured carriers and muons imply. A hydroxyl beside two trapped electrons, which was searched after that check, is stabler than the cell's lowest H⁺ at the edge in one of them in DD-PBE0 and HISS, and in none in r²SCAN or HSE06. With no bar set, H⁻'s filled level there (at the 50 or so sites where it stood out from the valence band) was on average 27% shallower in HSE06 than a measured state that grows with H but may be OH's, and 3 to 6% deeper in HISS and DD-PBE0. Five of hydrogen's harmonic wavenumbers in crystalline ZnO and In₂O₃ were 5.3% from measured ones in r²SCAN (root mean square, with the stretches' anharmonicity taken out), which just misses our bar of 5%. HSE06's gap of amorphous InGaZnO₄ is 21% under measured ones, and DD-PBE0's and HISS's are 8 to 9% over.", "cell": {"name": "cell 3", "atoms": "In36 Ga12 Zn24 O96", "side_Å": 13.04, "film's_density_g/cm³": 6.19, "defects_per_cm³": "5e+20"}, "table_in_r²SCAN": {"columns": "the O and its metals; and at its lowest minimum, H's distances to that O and to the next in Å, the furthest move of an atom of the film in Å, and the energy. Energies are in eV, over the table's lowest.", "rows": ["72 In2Ga 0.994 1.82 0.4 0.58", "73 In2GaZn 1.035 1.49 0.8 1.16", "74 In3Ga 0.985 1.87 0.5 1.40", "75 In2Ga 0.978 2.13 0.3 1.21", "76 In2GaZn 1.040 1.51 0.6 0.85", "77 InGaZn 0.993 1.89 0.3 0.96", "78 InGa2Zn 1.001 1.57 0.9 0.63", "79 In2Ga 1.022 1.58 0.6 0.58", "80 In3Ga 1.042 1.47 0.8 1.06", "81 In2Zn2 0.998 1.67 0.6 0.43", "82 In3 0.974 2.60 0.4 0.85", "83 In3Zn 1.015 1.64 0.7 0.98", "84 In3Ga 1.014 1.59 0.3 1.36", "85 In3 0.970 2.64 0.8 0.52", "86 In3Zn 0.972 2.15 1.5 0.99", "87 InZn3 0.975 2.01 1.2 0.06", "88 In2Zn2 1.006 1.77 1.1 0.87", "89 In2Ga 0.989 1.87 1.0 1.24", "90 In2Ga 0.974 2.35 0.4 1.31", "91 In2Zn 0.980 1.83 0.5 0.01", "92 In2GaZn 0.993 1.66 0.5 1.33", "93 In4 1.005 1.67 1.1 0.55", "94 In4 1.016 1.59 1.1 0.51", "95 In2Zn2 0.967 2.31 0.4 0.90", "96 In3 0.967 2.77 1.0 0.13", "97 In2Zn 0.973 2.51 0.3 0.58", "98 InGa2 1.000 1.67 0.5 0.97", "99 GaZn3 0.973 2.10 0.5 0.45", "100 In4 0.988 1.72 1.1 0.25", "101 In3Zn 0.984 1.89 1.1 0.99", "102 InGaZn 0.972 2.66 0.4 0.98", "103 In3Zn 0.991 1.77 0.7 0.82", "104 Ga3 0.970 2.25 0.4 0.92", "105 InGaZn2 0.983 1.92 0.6 0.35", "106 InGaZn2 0.977 2.16 0.8 1.53", "107 In2Zn2 0.979 2.09 0.8 0.88", "108 In3Zn 1.012 1.67 1.1 0.39", "109 InGaZn 0.992 1.82 0.8 0.68", "110 InGaZn 0.976 1.80 0.7 0.86", "111 Zn4 0.968 2.60 1.2 0.43", "112 InGaZn 0.984 1.96 0.9 0.63", "113 In3Zn 0.995 1.65 0.6 0.72", "114 InGaZn2 0.971 2.45 0.6 1.01", "115 InGaZn2 1.000 1.71 0.6 1.15", "116 In4 1.007 1.54 0.6 0.58", "117 In3Zn 0.968 2.33 0.3 0.87", "118 InZn3 0.983 1.90 1.0 0.73", "119 In3 0.971 2.12 0.3 1.09", "120 In3Ga 1.038 1.50 0.5 1.75", "121 GaZn3 0.972 2.20 1.2 0.79", "122 InGaZn2 1.014 1.63 0.7 0.93", "123 InGa2 0.968 2.64 0.6 1.44", "124 In3Zn 0.982 1.82 0.4 0.58", "126 In2Ga 0.993 1.74 0.3 0.75", "127 In3Zn 0.987 1.93 0.6 1.32", "128 In3Zn 1.004 1.62 1.0 0.60", "129 InGaZn2 1.010 1.61 0.8 0.74", "130 In2Zn 0.972 2.58 0.9 0.44", "131 GaZn3 0.977 2.29 0.5 1.70", "132 In2Zn2 0.989 1.92 1.2 0.58", "133 In2Ga2 0.980 2.19 0.6 1.22", "134 In3Zn 0.993 1.83 1.2 1.21", "135 In2Ga 0.969 2.52 0.5 1.10", "136 Ga3 0.989 1.96 0.6 1.35", "137 InZn3 0.969 2.59 1.1 0.93", "138 In3Zn 0.999 1.63 1.3 0.83", "139 In2Ga 0.982 2.23 0.5 0.58", "140 In3Zn 0.985 1.84 0.7 1.54", "141 In3Zn 0.982 1.97 1.5 0.51", "142 In2Zn2 0.972 2.39 0.7 1.14", "143 In3Zn 0.979 1.79 0.4 0.00", "144 In2Zn2 0.971 2.25 0.7 1.07", "145 In3Zn 0.987 1.65 1.1 0.79", "146 In3Ga 1.008 1.63 0.7 0.72", "147 In3Zn 1.038 1.53 0.3 1.60", "148 InGaZn 1.047 1.47 0.4 0.71", "149 In2Zn2 0.970 2.45 1.3 0.71", "150 In3Zn 0.982 1.98 0.9 1.00", "151 In2Zn 1.006 1.62 1.1 0.56", "152 In2GaZn 1.022 1.56 0.5 1.39", "153 InGaZn 0.976 2.49 0.3 0.70", "154 In2Zn 0.975 2.20 0.8 0.85", "155 InGaZn2 1.003 1.67 0.6 0.49", "156 In3Zn 0.998 1.52 1.1 0.42", "157 In2Zn 0.980 2.08 1.6 0.43", "158 InZn3 1.027 1.56 1.1 0.87", "159 In2Ga 0.973 2.18 0.8 0.90", "161 In3Zn 1.015 1.50 0.8 0.15", "162 In3 0.970 2.36 0.8 0.74", "163 In3Zn 0.981 1.92 0.9 0.89", "164 In3Zn 0.990 1.72 0.6 0.58", "165 In2Ga 0.974 1.97 0.3 1.13", "166 In2Zn 0.976 2.52 0.4 0.53", "167 InZn2 0.971 2.30 0.2 0.32"], "mean_eV": 0.83, "standard_deviation_eV": 0.38, "mean_by_metals_eV": {"In4": "0.47 at 4 sites", "In2Zn": "0.49 at 7 sites", "InZn3": "0.65 at 4 sites", "In3": "0.66 at 5 sites", "InGaZn": "0.79 at 7 sites", "In3Zn": "0.81 at 22 sites", "In2Zn2": "0.82 at 8 sites", "InGaZn2": "0.89 at 7 sites", "In2Ga": "0.94 at 10 sites", "GaZn3": "0.98 at 3 sites", "In2GaZn": "1.18 at 4 sites", "In3Ga": "1.26 at 5 sites"}}, "O_on_which_no_minimum_was_kept": {"In3": 1, "GaZn2": 1}, "cell's_gap_eV": {"r²SCAN": 1.14, "HSE06": 2.22, "DD-PBE0": 3.0, "HISS": 3.11, "HSE06, relaxed": 2.29}, "lowest_at_charge_+1": [{"site": "O 143 (In3Zn)", "its_metals_in_the_perfect_film_(and_how_many_O_each_has)": "Zn at 1.97 Å (4 O), In at 2.10 Å (6 O), In at 2.25 Å (6 O), In at 2.60 Å (6 O)", "hydrogen_is": "a hydroxyl", "hydrogen": [{"nearest_O_Å": 0.979, "next_O_Å": 1.79, "between_those_O_Å": 2.63, "nearest_O's_metals": "Zn at 2.14 Å (5 O), In at 2.15 Å (6 O), In at 2.56 Å (6 O)", "Bader_charge_e": 0.59}], "H's_wavenumbers_cm⁻¹": [3448, 1000, 803], "film's_change": {"furthest_move": "O by 0.37 Å"}, "atoms_within_3.5_Å_xyz": "H 0.00 0.00 0.00; O -0.80 0.56 -0.07; O 1.69 -0.11 -0.60; Zn -1.12 0.56 2.05; In 0.46 0.87 -2.28; In -2.56 -0.58 -0.49; O -1.45 -2.44 -0.50; O 0.70 0.44 2.84; Ga 2.34 -1.78 -0.37; In 2.49 1.60 0.32; O -0.08 -1.03 -2.90; O -2.35 -0.92 1.81; Ga -0.27 -2.54 -1.85; O 1.50 2.45 -1.42; O 2.17 -2.29 1.40", "formation_energy_eV": {"r²SCAN": -1.36, "HSE06": -1.28, "DD-PBE0": -0.95, "HISS": -1.02, "HSE06, relaxed": -1.24}}, {"site": "O 91 (In2Zn)", "its_metals_in_the_perfect_film_(and_how_many_O_each_has)": "Zn at 1.96 Å (4 O), In at 2.07 Å (5 O), In at 2.34 Å (6 O)", "hydrogen_is": "a hydroxyl", "hydrogen": [{"nearest_O_Å": 0.98, "next_O_Å": 1.83, "between_those_O_Å": 2.69, "nearest_O's_metals": "Zn at 2.07 Å (4 O), In at 2.12 Å (5 O)", "Bader_charge_e": 0.6}], "H's_wavenumbers_cm⁻¹": [3424, 1116, 709], "film's_change": {"furthest_move": "O by 0.52 Å", "move_over_0.5_Å": "1 O", "bonds_broken": "1 In–O"}, "atoms_within_3.5_Å_xyz": "H 0.00 0.00 0.00; O -0.47 0.56 0.65; O -0.05 -0.73 -1.67; Zn 0.59 2.32 0.42; In -1.15 1.20 -2.08; In -1.31 -0.55 2.25; In -1.65 -1.94 -0.90; O 0.44 2.38 -1.49; O -2.80 -0.06 -1.45; O -2.80 -1.49 0.89; Ga 1.12 -0.88 -3.05; O 2.14 2.11 1.59", "formation_energy_eV": {"r²SCAN": -1.35, "HSE06": -1.25, "DD-PBE0": -0.92, "HISS": -0.96, "HSE06, relaxed": -1.22}}, {"site": "O 87 (InZn3)", "its_metals_in_the_perfect_film_(and_how_many_O_each_has)": "Zn at 1.98 Å (4 O), Zn at 2.03 Å (4 O), Zn at 2.09 Å (5 O), In at 2.20 Å (6 O)", "hydrogen_is": "a hydroxyl", "hydrogen": [{"nearest_O_Å": 0.97, "next_O_Å": 2.23, "between_those_O_Å": 2.99, "nearest_O's_metals": "Zn at 2.04 Å (4 O), Zn at 2.11 Å (4 O), In at 2.34 Å (7 O)", "Bader_charge_e": 0.57}], "H's_wavenumbers_cm⁻¹": [3672, 896, 694], "film's_change": {"furthest_move": "Zn by 1.14 Å", "move_over_0.5_Å": "4 Zn, 1 In and 4 O", "bonds_broken": "3 In–O and 3 Zn–O", "bonds_made": "2 In–O and 5 Zn–O"}, "atoms_within_3.5_Å_xyz": "H 0.00 0.00 0.00; O 0.22 0.94 -0.13; O 1.04 -1.91 -0.49; Zn 1.11 1.55 1.60; Zn -1.61 1.89 -0.52; In 1.55 0.76 -2.05; O -2.56 0.23 -0.96; Zn -1.60 -1.28 -1.86; Zn 2.53 -1.12 0.56; O -1.93 0.35 2.07; O -0.18 -0.39 -2.91; In -0.34 -3.13 0.50; O -0.19 -2.08 2.45; O -2.17 -2.38 -0.34; Ga -0.73 -0.46 3.15; O 2.83 0.66 1.56; O 3.24 0.09 -0.95; In -3.14 -0.88 0.89; O 0.66 0.76 3.35", "formation_energy_eV": {"r²SCAN": -1.25, "HSE06": -0.98, "DD-PBE0": -0.63, "HISS": -0.44, "HSE06, relaxed": -0.98}}], "lowest_H⁻_at_charge_−1,_from_173_starts": [{"hydrogen_is": "H on metal", "hydrogen": [{"nearest_O_Å": 2.49, "its_metals": "Zn at 1.65 Å (3 O), Zn at 1.75 Å (4 O), In at 2.28 Å (4 O)", "Bader_charge_e": -0.46}], "H's_wavenumbers_cm⁻¹": [1653, 940, 642], "film's_change": {"furthest_move": "Zn by 0.66 Å", "move_over_0.5_Å": "1 Zn"}, "atoms_within_3.5_Å_xyz": "H 0.00 0.00 0.00; Zn -1.59 -0.27 0.33; Zn 1.17 -0.49 -1.20; In 1.69 0.53 1.44; O 2.12 1.22 -0.47; O 0.38 -2.31 -1.05; O 1.27 -1.41 1.87; O 0.12 1.40 2.41; O -2.38 1.46 0.10; O -2.36 -0.98 -1.40; O -0.42 1.97 -2.12; O -1.68 -1.28 2.02; In -0.12 -2.80 1.08; O 2.96 -1.64 -0.24; In 1.16 3.09 -0.88; O 1.83 -0.08 -2.96", "formation_energy_eV": {"r²SCAN": 0.87, "HSE06": 0.78, "DD-PBE0": 0.43, "HISS": 0.45, "HSE06, relaxed": 0.74}}, {"hydrogen_is": "H on metal", "hydrogen": [{"nearest_O_Å": 2.468, "its_metals": "In at 1.77 Å (5 O), Zn at 1.80 Å (4 O)", "Bader_charge_e": -0.42}], "H's_wavenumbers_cm⁻¹": [1767, 719, 431], "film's_change": {"furthest_move": "In by 1.56 Å", "move_over_0.5_Å": "1 In, 2 Zn and 1 O", "bonds_broken": "2 In–O and 2 Zn–O", "bonds_made": "1 In–O and 2 Zn–O"}, "atoms_within_3.5_Å_xyz": "H 0.00 0.00 0.00; In 1.13 -1.13 0.74; Zn -1.59 0.64 -0.52; O -0.21 1.88 -1.59; O -2.23 0.11 1.31; Ga 1.16 0.77 -2.34; O 2.30 -0.41 -1.45; O -1.88 -0.67 -1.97; O 2.31 0.30 1.90; O -0.22 -2.18 2.06; O 0.72 -2.94 -0.63; In -1.11 -2.54 -1.56; Zn 0.63 3.23 -0.31; O 1.63 2.73 1.26", "formation_energy_eV": {"r²SCAN": 0.89, "HSE06": 0.83, "DD-PBE0": 0.5, "HISS": 0.69, "HSE06, relaxed": 0.78}}, {"hydrogen_is": "H on metal", "hydrogen": [{"nearest_O_Å": 2.877, "its_metals": "In at 1.74 Å (5 O)", "Bader_charge_e": -0.36}], "H's_wavenumbers_cm⁻¹": [1706, 568, 482], "film's_change": {"furthest_move": "O by 0.82 Å", "move_over_0.5_Å": "1 O", "bonds_made": "1 In–O"}, "atoms_within_3.5_Å_xyz": "H 0.00 0.00 0.00; In 1.41 0.82 0.61; O 0.10 2.14 1.93; O 0.77 2.73 -0.84; O -2.32 -0.83 1.79; O 3.04 -0.40 -0.27; In -1.43 0.86 2.60; O 0.17 -2.43 1.90; O 2.10 -0.40 2.36; O -2.53 1.75 0.94; In -0.98 3.11 0.26", "formation_energy_eV": {"r²SCAN": 0.96, "HSE06": 0.82, "DD-PBE0": 0.46, "HISS": 0.38, "HSE06, relaxed": 0.77}, "notes": ["It came from the search at a single site, whose runs are in that one's record."]}], "level_(+1/−1)_with_H⁻_alone_at_−1,_from_the_conduction_edge_eV": {"r²SCAN": 1.12, "HSE06": 1.03, "DD-PBE0": 0.69, "HISS": 0.7, "HSE06, relaxed": 0.99}, "methods_agree_on_its_sign": true, "lowest_hydroxyls_beside_two_trapped_electrons_at_charge_−1,_from_396_starts": [{"hydrogen_is": "a hydroxyl", "hydrogen": [{"nearest_O_Å": 0.974, "next_O_Å": 2.76, "between_those_O_Å": 3.56, "nearest_O's_metals": "Ga at 1.94 Å (4 O), Zn at 2.25 Å (4 O), In at 2.27 Å (5 O)", "Bader_charge_e": 0.6}], "trapped_electrons": {"of_the_highest_filled_level": "In with 5 O has 17% (and gains 0.59 e), Zn with 4 O has 10% (and gains 0.23 e)", "closest_of_those_metals": "In–Zn at 3.23 Å, against 5.47 in the perfect film"}, "H's_wavenumbers_cm⁻¹": [3625, 896, 698], "film's_change": {"furthest_move": "In by 2.64 Å", "move_over_0.5_Å": "2 In, 4 Zn and 6 O", "bonds_broken": "6 In–O, 1 Ga–O and 2 Zn–O", "bonds_made": "3 In–O and 5 Zn–O"}, "atoms_within_3.5_Å_xyz": "H 0.00 0.00 0.00; O 0.96 0.15 0.00; Ga 1.67 0.63 -1.75; O -2.12 -0.25 -1.75; In 2.14 -1.73 0.47; Zn 1.76 1.30 1.76; O 0.86 -0.58 -2.86; O 0.58 -2.04 2.20; O -2.71 1.28 0.61; O 0.12 2.62 1.73; Zn -1.46 2.79 0.52; Ga -0.98 -0.21 -3.14; O 0.96 -3.14 -0.45; O -1.37 2.78 -1.44; Zn -0.43 -0.81 3.32", "formation_energy_eV": {"r²SCAN": 0.3, "HSE06": 0.26, "DD-PBE0": 0.0, "HISS": 0.5, "HSE06, relaxed": 0.1}, "notes": ["Here, in r²SCAN and HSE06, the highest filled level lies over the conduction edge or within 0.3 eV of it, so in a larger cell the band may take its electrons.", "It came from the search at a single site, whose runs are in that one's record."]}, {"hydrogen_is": "a hydroxyl", "hydrogen": [{"nearest_O_Å": 0.968, "next_O_Å": 2.2, "between_those_O_Å": 3.13, "nearest_O's_metals": "In at 2.13 Å (6 O), Zn at 2.16 Å (5 O), In at 2.40 Å (6 O)", "Bader_charge_e": 0.56}], "trapped_electrons": {"of_the_highest_filled_level": "In with 4 O has 26% (and gains 0.77 e), In with 5 O has 8% (and gains 0.20 e)", "closest_of_those_metals": "In–In at 2.81 Å, against 3.13 in the perfect film"}, "H's_wavenumbers_cm⁻¹": [3660, 899, 635], "film's_change": {"furthest_move": "O by 2.28 Å", "move_over_0.5_Å": "4 O, 3 In and 2 Zn", "bonds_broken": "3 In–O and 2 Zn–O", "bonds_made": "4 In–O and 2 Zn–O"}, "atoms_within_3.5_Å_xyz": "H 0.00 0.00 0.00; O -0.87 0.23 0.35; O 1.71 -0.24 -1.37; Zn -1.92 -1.61 -0.07; In 2.33 1.01 0.22; O -1.59 -0.87 -1.91; In -0.87 0.76 2.42; In 0.16 0.02 -2.71; O 1.31 1.35 2.17; In -2.43 1.02 -1.30; O 1.15 2.81 -0.18; O -0.68 -1.59 2.77; O -0.88 1.86 -2.57; O -0.97 -3.18 0.54; O 3.22 -0.70 0.99", "formation_energy_eV": {"r²SCAN": 0.59, "HSE06": 0.39, "DD-PBE0": 0.06, "HISS": 0.2, "HSE06, relaxed": 0.34}, "notes": ["Here, in r²SCAN, the highest filled level lies over the conduction edge or within 0.3 eV of it, so in a larger cell the band may take its electrons.", "The film doesn't go back once this form is undone, but in r²SCAN stays 0.55 eV over where it began, which could hide a gain of its own."]}], "that_level_with_the_lower_of_H⁻_and_a_hydroxyl_beside_two_trapped_electrons_eV": {"r²SCAN": 0.83, "HSE06": 0.77, "DD-PBE0": 0.47, "HISS": 0.61, "HSE06, relaxed": 0.67}, "methods_agree_on_that_one's_sign": true, "note_on_it": "In r²SCAN and HSE06 it rests on a shallow trap, whose electrons the band may take in a larger cell.", "notes": ["The defect was undone at 62 minima of charge +1, and gains of up to 0.55 eV were added back at 7 of all 361.", "The search for hydroxyls at −1 passed over 2 of its lowest traps."], "run_times": ["rough r²SCAN relaxations of a search, in our DFT code, 182 runs (168 to 169 atoms): 152 to 3,079 s each on 4 vCPUs (AMD EPYC, Intel Xeon).", "r²SCAN single points at the search's sites, with the search for lower states, in our DFT code, 4 runs (169 atoms): 80 to 102 s each on one H200.", "r²SCAN single points at the search's sites, with the search for lower states, in our DFT code (169 atoms): 17 s on one H100.", "r²SCAN relaxation and single point, in our DFT code, 9 runs (169 atoms): 13 to 22 s each on one H200.", "single points in HSE06, DD-PBE0, HISS, with the search for lower states, in our DFT code, 18 runs (168 to 169 atoms): 37 to 66 s each on one H200.", "HSE06 relaxation and single point, in our DFT code, 10 runs (168 to 169 atoms): 21 to 34 s each on one H200.", "r²SCAN relaxation and single point, in our DFT code, 5 runs (168 to 169 atoms): 147 to 360 s each on 8 vCPUs (AMD EPYC).", "rough r²SCAN relaxations of a search, in our DFT code (168 atoms): 52 s on 8 vCPUs (AMD EPYC).", "single points in r²SCAN, HSE06, DD-PBE0, HISS, with the search for lower states, in our DFT code (168 atoms): 130 s on one H200.", "single points in HSE06, with the search for lower states, in our DFT code (168 atoms): 42 s on one H200.", "the whole cell's rough r²SCAN force constants, by finite differences, in our DFT code, 14 runs (169 atoms): 128 to 171 s each on one H200.", "r²SCAN saddle search and single point, in our DFT code, 8 runs (169 atoms): 14 to 20 s each on one H200.", "HSE06 saddle search and single point, in our DFT code, 8 runs (169 atoms): 28 to 53 s each on one H200.", "the whole cell's rough r²SCAN force constants, by finite differences, in our DFT code, 4 runs (169 atoms): 148 to 195 s each on one H100.", "the molecule H₂ in each method, in our DFT code (2 atoms): 46 s on one H200.", "r²SCAN saddle search and single point, in our DFT code, 3 runs (169 atoms): 215 to 429 s each on 8 vCPUs (AMD EPYC, Intel Xeon).", "single points in HSE06, DD-PBE0, HISS, with the search for lower states, in our DFT code, 5 runs (169 atoms): 41 to 65 s each on one H100.", "HSE06 saddle search and single point, in our DFT code, 3 runs (169 atoms): 43 to 45 s each on one H100.", "r²SCAN force constants by finite differences, in our DFT code, 8 runs (169 atoms): 11 to 21 s each on one H200.", "r²SCAN force constants by finite differences, in our DFT code (169 atoms): 12 s on one H100.", "HSE06 relaxation and single point, in our DFT code (169 atoms): 645 s on 16 vCPUs (AMD EPYC).", "r²SCAN force constants by finite differences, in our DFT code, 2 runs (169 atoms): 329 to 621 s each on 8 vCPUs (AMD EPYC, Intel Xeon).", "HSE06 relaxation and single point, in our DFT code (169 atoms): 27 s on one H100."]}